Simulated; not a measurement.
{"material": "AlN with Mg on 25% of the cation sites and Hf on 25% of the cation sites, with the dopants filling adjacent basal planes in turn, stress-free", "series": ["AlN with 12 Mg on cation sites and 12 Hf on cation sites, in a cell of 48 formula units, stress-free: the dopants' arrangement changes", "AlN with n Mg on cation sites and n Hf on cation sites, in a cell of 48 formula units, with the dopants filling adjacent basal planes in turn, stress-free: the number n changes"], "method": "Plane-wave PAW DFT in our DFT code, with static nuclei, in a neutral periodic cell of 48 formula units, Al24Mg12Hf12N48. Structures were searched with the learned potential PET-MAD, which also proposed the steps, and relaxed on r²SCAN+rVV10's forces at the k-point (¼, ¼, ¼). Values in r²SCAN, PBEsol and LDA are each relaxed again in that functional, on its own lattice, and HSE06's are single points on the r²SCAN+rVV10 structures. Energies, gaps and charges are taken on four k-points that include Γ, after a search for lower electronic states, which also tries spin in the main method, and in the others if the gap is narrow. A gap is between the last filled and the first empty level there, a defect's included. The smooth cutoff is centred at 570 eV, or 510 eV in HSE06. The cell's size and c/a are free, and it keeps its hexagonal or cubic shape. Coordinations are Hoppe's effective ones, with their weighted bond lengths. The layered structure is the wurtzite's own cell, relaxed with each column's mean buckling held at zero, so it needn't be a minimum. Rock salt and zinc blende have a quasi-random arrangement of their own. Two cells' levels are lined up by the mean electrostatic potential at their N atoms. There is no vibrational, surface or interface energy.", "known_errors": ["The checks against measurements give mean differences, for r²SCAN+rVV10 unless another method is named. Our marks were set beforehand. A value's is in brackets, and changes between compositions or stresses have to be within 50% of their size, with 80% going the right way.", "The lattice constant a, against AlScN and GaScN films: 0.8% off on 13 values (mark 1%); the changes are 31% off; 9 of 9 go the right way. This met our marks.", "The ratio c/a, against AlScN, AlBN, GaScN and ZnMgO films: 0.9% off on 20 values (mark 1.5%); the changes are 33% off; 12 of 12 go the right way. This met our marks.", "The HSE06 gap, against AlScN, AlBN, AlYN and ZnMgO films: 12% off on 13 values (mark 10%); the changes are 39% off; 7 of 8 go the right way. This missed our marks.", "The dopant's share past which rock salt is lower than wurtzite, against where it first appears in films: 33% off on 4 values (mark 25%). This missed our marks. It's 49% against 35 to 40% in AlScN, 37% against 58% in ZnMgO, and 19% against 30% in AlCrN.", "Other dopants weren't checked, nor the effects of vacancies or strain.", "VASP's r²SCAN+rVV10 differs by 1% on 7 energies (of 339 meV per formula unit on average).", "In undoped crystals, on 33 energies (of 350 meV per formula unit on average), the differences from the RPA are 3% for r²SCAN+rVV10, 5% for r²SCAN, 9% for PBEsol, 6% for LDA and 4% for HSE06.", "A doped cell's stress-free phases are searched twice, the second time harder. So a lower form may remain.", "Another quasi-random arrangement of the dopants changed 36 energies between phases by 5% on average, and 27 meV per formula unit at most."], "energy_over_the_wurtzite_phase_meV_per_formula_unit": {"layered hexagonal (held flat)": {"r²SCAN+rVV10": 11.3, "r²SCAN": 21.3, "PBEsol": -9.4, "LDA": -17.5, "HSE06": 7.9, "methods_agree_on_the_sign": "no"}, "rock salt": {"r²SCAN+rVV10": -44.4, "r²SCAN": 3.2, "PBEsol": -92.1, "LDA": -114.0, "HSE06": -34.8, "methods_agree_on_the_sign": "no"}, "zinc blende": {"r²SCAN+rVV10": 37.0, "r²SCAN": 36.8, "PBEsol": 38.8, "LDA": 40.5, "HSE06": 39.1, "methods_agree_on_the_sign": "yes"}}, "lowest_of_these": {"r²SCAN+rVV10": "rock salt", "r²SCAN": "wurtzite", "PBEsol": "rock salt", "LDA": "rock salt", "HSE06": "rock salt"}, "changes": {"from": "AlN with Mg on 25% of the cation sites and Hf on 25% of the cation sites, stress-free", "the wurtzite phase's own energy, in meV per formula unit": {"r²SCAN+rVV10": 56.6, "r²SCAN": 54.7, "PBEsol": 48.7, "LDA": 51.1, "HSE06": 60.4, "methods_agree_on_the_sign": "yes"}, "the layered hexagonal (held flat) phase's energy over the wurtzite phase's, in meV per formula unit": {"r²SCAN+rVV10": -17.9, "r²SCAN": -17.8, "PBEsol": -14.8, "LDA": -15.0, "HSE06": -23.0, "methods_agree_on_the_sign": "yes"}, "the rock salt phase's energy over the wurtzite phase's, in meV per formula unit": {"r²SCAN+rVV10": -56.5, "r²SCAN": -54.8, "PBEsol": -48.8, "LDA": -51.2, "HSE06": -60.5, "methods_agree_on_the_sign": "yes"}, "the zinc blende phase's energy over the wurtzite phase's, in meV per formula unit": {"r²SCAN+rVV10": -56.5, "r²SCAN": -54.7, "PBEsol": -48.8, "LDA": -51.2, "HSE06": -60.5, "methods_agree_on_the_sign": "yes"}, "the wurtzite phase's gap, in eV": {"r²SCAN+rVV10": -0.03, "r²SCAN": -0.02, "PBEsol": 0.03, "LDA": 0.05, "HSE06": -0.02, "methods_agree_on_the_sign": "too close to tell"}, "the wurtzite phase's last filled and first empty levels, in eV": {"HSE06": [0.08, 0.06]}}, "phases": {"wurtzite": {"search": "PET-MAD relaxed 51 starts, of which 51 kept this phase, and r²SCAN+rVV10 refined 2.", "r²SCAN+rVV10": {"a_A": 3.264, "c_A": 5.229, "c_over_a": 1.602, "mean_u": 0.3812, "least_and_most_buckling_of_a_column_A": [0.59, 0.65], "volume_per_cation_site_A3": 24.12, "by_element": {"Mg": {"coordination": 3.9, "bond_A": 2.041, "bader_charge_e": 1.69}, "Hf": {"coordination": 3.9, "bond_A": 2.019, "bader_charge_e": 2.27}, "Al": {"coordination": 3.9, "bond_A": 1.933, "bader_charge_e": 2.49}, "N": {"coordination": 3.9, "bond_A": 1.979, "bader_charge_e": -2.23}}}, "r²SCAN": {"a_A": 3.269, "c_A": 5.241}, "PBEsol": {"a_A": 3.27, "c_A": 5.23}, "LDA": {"a_A": 3.242, "c_A": 5.187}, "gap_eV": {"r²SCAN+rVV10": 2.31, "r²SCAN": 2.34, "PBEsol": 1.97, "LDA": 1.93, "HSE06": 3.06}}, "layered hexagonal (held flat)": {"r²SCAN+rVV10": {"a_A": 3.533, "c_A": 4.246, "c_over_a": 1.202, "mean_u": 0.5, "least_and_most_buckling_of_a_column_A": [0.0, 0.0], "volume_per_cation_site_A3": 22.94, "by_element": {"Mg": {"coordination": 4.5, "bond_A": 2.09, "bader_charge_e": 1.71}, "Hf": {"coordination": 4.7, "bond_A": 2.073, "bader_charge_e": 2.34}, "Al": {"coordination": 4.6, "bond_A": 2.0, "bader_charge_e": 2.5}, "N": {"coordination": 4.6, "bond_A": 2.04, "bader_charge_e": -2.26}}}, "r²SCAN": {"a_A": 3.541, "c_A": 4.251}, "PBEsol": {"a_A": 3.539, "c_A": 4.243}, "LDA": {"a_A": 3.509, "c_A": 4.205}, "gap_eV": {"r²SCAN+rVV10": 2.41, "r²SCAN": 2.47, "PBEsol": 2.01, "LDA": 1.92, "HSE06": 3.16}, "last_filled_and_first_empty_levels'_shifts_from_the_wurtzite_phase_eV": {"HSE06": [-0.15, -0.05]}}, "rock salt": {"search": "PET-MAD relaxed 51 starts, of which 51 kept this phase, and r²SCAN+rVV10 refined 2.", "r²SCAN+rVV10": {"a_A": 4.272, "volume_per_cation_site_A3": 19.49, "by_element": {"Al": {"coordination": 5.7, "bond_A": 2.075, "bader_charge_e": 2.52}, "Hf": {"coordination": 5.8, "bond_A": 2.155, "bader_charge_e": 2.39}, "Mg": {"coordination": 5.8, "bond_A": 2.182, "bader_charge_e": 1.71}, "N": {"coordination": 5.7, "bond_A": 2.119, "bader_charge_e": -2.29}}}, "r²SCAN": {"a_A": 4.279}, "PBEsol": {"a_A": 4.274}, "LDA": {"a_A": 4.238}, "gap_eV": {"r²SCAN+rVV10": 1.92, "r²SCAN": 1.96, "PBEsol": 1.45, "LDA": 1.39, "HSE06": 2.6}, "last_filled_and_first_empty_levels'_shifts_from_the_wurtzite_phase_eV": {"HSE06": [-0.15, -0.62]}}, "zinc blende": {"search": "PET-MAD relaxed 51 starts, of which 51 kept this phase, and r²SCAN+rVV10 refined 2.", "r²SCAN+rVV10": {"a_A": 4.588, "volume_per_cation_site_A3": 24.14, "by_element": {"Al": {"coordination": 3.9, "bond_A": 1.91, "bader_charge_e": 2.48}, "Hf": {"coordination": 4.0, "bond_A": 2.041, "bader_charge_e": 2.28}, "Mg": {"coordination": 3.9, "bond_A": 2.077, "bader_charge_e": 1.69}, "N": {"coordination": 3.8, "bond_A": 1.972, "bader_charge_e": -2.23}}}, "r²SCAN": {"a_A": 4.596}, "PBEsol": {"a_A": 4.594}, "LDA": {"a_A": 4.555}, "gap_eV": {"r²SCAN+rVV10": 1.83, "r²SCAN": 1.87, "PBEsol": 1.48, "LDA": 1.46, "HSE06": 2.49}, "last_filled_and_first_empty_levels'_shifts_from_the_wurtzite_phase_eV": {"HSE06": [-0.31, -0.88]}}}, "r²SCAN+rVV10_structure_of_the_wurtzite_phase": {"cell_A": [[9.793, 0.0, 0.0], [0.0, 11.308, 0.0], [0.0, 0.0, 10.457]], "fractional_positions": {"Mg": "0.9929 0.9993 0.9978; 0.1667 0.2494 0.9865; 0.0041 0.1607 0.2595; 0.1582 0.9190 0.2580; 0.4992 0.2510 0.9908; 0.4973 0.4193 0.2612; 0.3336 0.4961 0.9952; 0.3349 0.6655 0.2580; 0.6739 0.9973 0.9873; 0.8325 0.7577 0.9959; 0.6664 0.6662 0.2607; 0.8404 0.9167 0.2527", "Hf": "0.1702 0.4186 0.2577; 0.0020 0.4998 0.9808; 0.1636 0.7543 0.9844; 0.0018 0.6750 0.2575; 0.3302 0.0049 0.9861; 0.3310 0.1659 0.2571; 0.5030 0.7502 0.9837; 0.5006 0.9093 0.2583; 0.8369 0.2407 0.9854; 0.6704 0.1629 0.2566; 0.8298 0.4190 0.2618; 0.6625 0.4980 0.9888", "Al": "0.9980 0.9989 0.5039; 0.1624 0.2486 0.5124; 0.0026 0.1625 0.7420; 0.1706 0.4151 0.7443; 0.0020 0.5022 0.5155; 0.1719 0.7527 0.5118; 0.9965 0.6702 0.7376; 0.1624 0.9200 0.7360; 0.3299 0.9977 0.5128; 0.5008 0.2537 0.5120; 0.3341 0.1695 0.7449; 0.4978 0.4155 0.7447; 0.3376 0.5027 0.5103; 0.4993 0.7462 0.5134; 0.3324 0.6649 0.7403; 0.5018 0.9195 0.7401; 0.6719 0.9966 0.5117; 0.8372 0.2459 0.5138; 0.6635 0.1642 0.7470; 0.8311 0.4143 0.7340; 0.6603 0.5031 0.5130; 0.8282 0.7541 0.5082; 0.6706 0.6679 0.7384; 0.8352 0.9175 0.7502", "N": "0.0009 0.0030 0.1905; 0.1703 0.2542 0.1902; 0.9997 0.1693 0.4613; 0.1667 0.4182 0.4596; 0.9995 0.0002 0.6863; 0.1687 0.2510 0.6914; 0.0016 0.1661 0.9184; 0.1653 0.4187 0.9227; 0.9969 0.5022 0.1836; 0.1678 0.7507 0.1793; 0.0013 0.6668 0.4601; 0.1689 0.9156 0.4617; 0.9993 0.4996 0.6952; 0.1659 0.7498 0.6945; 0.9981 0.6662 0.9189; 0.1663 0.9199 0.9164; 0.3369 0.9980 0.1872; 0.5017 0.2462 0.1977; 0.3331 0.1666 0.4574; 0.5005 0.4169 0.4621; 0.3340 0.0018 0.6933; 0.5001 0.2498 0.6918; 0.3344 0.1676 0.9231; 0.5003 0.4179 0.9232; 0.3301 0.4984 0.1934; 0.5014 0.7484 0.1791; 0.3340 0.6677 0.4623; 0.4995 0.9151 0.4599; 0.3332 0.4999 0.6918; 0.5001 0.7507 0.6966; 0.3322 0.6669 0.9226; 0.4976 0.9188 0.9219; 0.6607 0.9975 0.1928; 0.8350 0.2556 0.1877; 0.6676 0.1669 0.4565; 0.8331 0.4180 0.4620; 0.6651 0.0010 0.6908; 0.8313 0.2490 0.6935; 0.6669 0.1667 0.9256; 0.8322 0.4132 0.9181; 0.6686 0.4960 0.1867; 0.8358 0.7441 0.1941; 0.6638 0.6662 0.4626; 0.8315 0.9163 0.4581; 0.6666 0.4995 0.6944; 0.8333 0.7496 0.6888; 0.6694 0.6637 0.9199; 0.8342 0.9151 0.9224"}}, "run_times": ["one phase's search with PET-MAD, and its r²SCAN+rVV10 relaxations in our DFT code, 6 runs (96 atoms): 170 to 224 s each on 8 vCPUs (AMD EPYC, Intel Xeon).", "one route's r²SCAN+rVV10 relaxations and elastic bands in our DFT code, with starts and steps from PET-MAD (96 atoms): 1,025 s on 8 vCPUs (AMD EPYC 9755).", "r²SCAN+rVV10 single points in our DFT code, with a search for lower electronic states and Bader charges (96 atoms): 814 s on 8 vCPUs (AMD EPYC 9755).", "the phases, bands and saddle relaxed again in r²SCAN, in our DFT code, with steps from PET-MAD (96 atoms): 875 s on 8 vCPUs (AMD EPYC 9755).", "r²SCAN single points in our DFT code, with a search for lower electronic states (96 atoms): 446 s on 8 vCPUs (AMD EPYC 9755).", "the phases, bands and saddle relaxed again in PBEsol, in our DFT code, with steps from PET-MAD (96 atoms): 713 s on 8 vCPUs (AMD EPYC 9755).", "PBEsol single points in our DFT code, with a search for lower electronic states (96 atoms): 100 s on 8 vCPUs (AMD EPYC 9755).", "the phases, bands and saddle relaxed again in LDA, in our DFT code, with steps from PET-MAD (96 atoms): 602 s on 8 vCPUs (AMD EPYC 9755).", "LDA single points in our DFT code, with a search for lower electronic states (96 atoms): 94 s on 8 vCPUs (AMD EPYC 9755).", "HSE06 single points in our DFT code, with a search for lower electronic states (96 atoms): 45 s on one H100."]}